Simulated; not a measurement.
{"formula": "NiSO4·H2O", "space_group": "C2/c", "property": "relaxed structure and ground state", "method": {"name": "vdW-DF2", "program": "VASP 6.6.1", "in_general": "The crystal is relaxed with density functional theory in VASP, a plane-wave PAW code, using vdW-DF2, a nonlocal van der Waals functional, with spin. DFT starts from a learned potential's guess (PET-MAD or PET-OMat) where that lies near the starting structure, and from the starting structure too where the guess goes far. A few collinear magnetic orders are tried wherever a moment survives, and the relaxation keeps the starting symmetry unless such an order lowers it. All this is at 0 K, for perfectly ordered crystals, without zero-point energy, spin–orbit coupling or a Hubbard U. VASP gives the energies, forces and stresses, and our own optimiser moves the atoms and the cell, with the stress corrected for the finite cutoff.", "caveats": ["This functional's exchange is a GGA's, which makes a magnetic insulator's gap far too narrow, or closes it. In our test rev-vdW-DF2 gave NiCl₂ 1.0 eV, where HSE06 gave 4.2."]}, "notes": ["This functional's exchange is a GGA's, which makes a magnetic insulator's gap far too narrow, or closes it. In our test rev-vdW-DF2 gave NiCl₂ 1.0 eV, where HSE06 gave 4.2."], "structure": {"cell": {"a": 6.981, "b": 7.76, "c": 7.584, "beta": 116.87}, "sites": [["Ni", "4c", 0.25, 0.25, 0], ["H", "8f", 0.0842, 0.0414, 0.7041], ["S", "4e", 0, 0.4077, 0.25], ["O", "4e", 0, 0.8835, 0.25], ["O", "8f", 0.0147, 0.2975, 0.0944], ["O", "8f", 0.1988, 0.4787, 0.841]], "relaxed_in": "vdW-DF2", "starting_structure": "a measured one from the Crystallography Open Database", "before_relaxation": {"space_group": "C2/c", "cell": {"a": 6.804, "b": 7.618, "c": 7.399, "beta": 117.01}, "sites": [["Ni", "4c", 0.25, 0.25, 0], ["H", "8f", 0.065, 0.055, 0.706], ["S", "4e", 0, 0.4076, 0.25], ["O", "4e", 0, 0.8806, 0.25], ["O", "8f", 0.0178, 0.2977, 0.0953], ["O", "8f", 0.1995, 0.4789, 0.8445]]}}, "values": {"volume_Å3_per_atom": 10.18, "density_g_per_cm3": 3.13, "formation_energy_eV_per_atom": -1.144, "band_gap_eV": 1.69, "least_direct_gap_eV": 1.72, "magnetic_order": "antiferromagnetic", "net_spin_moment_μB_per_formula_unit": 0.0, "largest_atomic_spin_moment_μB": 1.61}, "measured": ["Measured at 113 K: a = 6.804 Å, b = 7.618 Å, c = 7.399 Å and β = 117.01° (Talla et al., American Mineralogist 105, 1472, 2020; COD 9017870). The relaxed volume is 7.3% larger. In the measured cell, the relaxed fractional coordinates put every atom but H within 0.03 Å of its measured place, and every H within 0.18 Å. A measured place of H is often rough, above all where it was found with X-rays, which hardly see H and put it too near the atom that it is bonded to."], "notes_on_the_results": {"notes": ["Relaxed NiSO₄·H₂O: space group C2/c, 18 atoms in the primitive cell, 10.18 Å³ per atom, 3.13 g/cm³", "Neighbours: Ni has 6 O (2 at 2.08, 2 at 2.10 and 2 at 2.17 Å) [NiO₆ octahedron, angles 85 to 95°]. H has 1 O at 1.00 Å, and faces 1 O at 1.77 Å (O–H···O 157°). S has 4 O (2 at 1.50 and 2 at 1.52 Å). O1 has 2 H at 1.00 Å (108° apart) and 2 Ni at 2.17 Å (Ni–O–Ni 123°). O2 has 1 S at 1.50 Å and 1 Ni at 2.10 Å (S–O–Ni 135°). O3 has 1 S at 1.52 Å and 1 Ni at 2.08 Å (S–O–Ni 130°). The shortest Ni–Ni distance is 3.82 Å.", "DFT ends in this structure both from the starting structure and from a learned potential's guess.", "Formation energy: −1.144 eV per atom, from ferromagnetic fcc Ni (space group Fm-3m), H₂ molecules, orthorhombic S₈ (space group Fddd) and O₂ molecules.", "Magnetism: antiferromagnetic, with no net moment. Spins are opposed in all of the Ni–Ni pairs at 3.82 Å and in all at 5.22 Å. The spins form alternating (100) layers, 3.1 Å apart. The moments within atomic spheres, whose radii are about 0.4 of each atom's shortest bond and so grow with it, are Ni ±1.61, O2 ±0.04, O3 ±0.03 μB.", "This is the lowest state found from ten collinear starts. On the structure relaxed from parallel spins, rougher runs with fewer k-points give the states these energies in meV per Ni, by the share of Ni–Ni pairs that are opposed: this order (all at 3.82 Å and all at 5.22 Å), −11.6; all at 3.82 Å and half at 5.22 Å, −8.7; half at 3.82 Å and half at 5.22 Å, −7.9; half at 3.82 Å and all at 5.22 Å, −6.8; parallel, 0. With the full k-points, and relaxed only where that promised a gain, this state lies 9.2 meV per Ni below parallel spins. Relaxing this order promised next to no gain, so its structure is the one to which the parallel start relaxed. The list leaves out further states, from −6.7 up.", "Band gap (vdW-DF2): 1.69 eV, indirect. The least direct gap is 1.72 eV. That is in the zone of the magnetic cell, which is twice as large as the crystal's primitive cell and folds its bands."]}, "run_times": {"this_calculation": ["VASP, vdW-DF2 single point, 19 runs: from 24 s (18 atoms, 32 k-points, light settings) to 27 min (36 atoms, 60 k-points, spin-polarised) on 32 vCPUs, summing to 69 min.", "The learned potential PET-OMat, finite-difference Hessian to precondition DFT's relaxation, 2 runs (18 atoms): 13 to 14 s each on 4 vCPUs (AMD EPYC).", "VASP, vdW-DF2 relaxation, 2 runs (18 atoms, spin-polarised): 4.8 min (3×3×3 k-mesh, 7 steps) and 7.2 min (32 k-points, 5 steps) on 32 vCPUs (AMD EPYC).", "VASP, vdW-DF2 single point with band energies (36 atoms, 64 k-points, bands at 99 k-points, spin-polarised): 25 min on 32 vCPUs (AMD EPYC).", "Together these used 57 vCPU-hours."]}}